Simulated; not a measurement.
{"formula": "SrAg2ThBr8", "space_group": "P-1", "property": "orbital make-up of the electronic states", "method": {"name": "r²SCAN+rVV10, with Löwdin's projections of the states", "program": "our DFT code", "known_error": "In our tests on 61 crystals, our DFT code and VASP agreed within 0.05 eV on a centre and 1 point on a share nine times in ten, but another choice of orbitals often changes a share by 10 to 60% of itself, and typically moves a centre by 0.1 eV, or by 0.3 for an early metal's d and 0.7 for a metal's p."}, "notes": ["Our DFT code projects the states on free atoms' orbitals, made orthogonal by Löwdin's method, and our own script averages over energy, so counts and shares are approximate.", "A shell's centre is the mean energy of the middle 80% of its filled states, over all its element's atoms, and its marks are the means around their 10% and 90% points. Its count includes its share of the bonds, so a formally empty shell has one too.", "Energies are from the valence-band top, and states are counted down to −12 eV, or −17 for Th 6d and Br 4p. A shell may have gaps between its marks, so its centre is a mean and needn't be a level. Weight in a distant band can pull a mark far out, and the centre too.", "The shares of the highest filled and the lowest empty state are means over any states that are degenerate with them. Those within 0.3 eV can differ, since a flatter band nearby can outweigh that state.", "In reality the 5f states of Th are much changed by spin–orbit coupling and by correlation, which are left out, so their figures are only a rough guide.", "The rest of the states lies in shells that aren't named, such as most elements' outer s, or in no orbital, as between the atoms. Most metals' empty p shells aren't projected on, so their neighbours' counts and shares take in part of that weight.", "The empty d shell of Sr is projected on for the shares, and not for the counts.", "The d shells of Sr and Th are wide enough to take in part of the neighbours' states, so their weight in the filled states can be too high.", "The f shell of Th is empty in the free atom, so its count is mixed in from other states, and its weight in the filled states depends much on the projection.", "r²SCAN puts the empty f levels of Th too low, so their share of the lowest empty states can be too high.", "These states are calculated without spin–orbit coupling, which would split Br 4p, Th 5f and Th 6d.", "The remaining notes are on the crystal's structure and ground state.", "r²SCAN+rVV10 puts Cu's and Ag's filled d levels too high, so such a compound's gap is typically 1 to 2 eV too narrow, and can close."], "values": {"filled_shells": {"Ag 4d": {"electrons_per_atom": 9.9, "centre_eV": -2.16, "lower_mark_eV": -3.4, "upper_mark_eV": -0.7}, "Th 6d": {"electrons_per_atom": 2.1, "centre_eV": null, "lower_mark_eV": null, "upper_mark_eV": -1.8}, "Th 5f": {"electrons_per_atom": 0.6, "centre_eV": -1.87, "lower_mark_eV": -2.9, "upper_mark_eV": -0.9}, "Br 4p": {"electrons_per_atom": 5.4, "centre_eV": -2.28, "lower_mark_eV": -3.6, "upper_mark_eV": -0.8}}, "shares_within_0.3_eV_of_the_valence_band_top_percent": {"Br 4p": 58, "Ag 4d": 36, "Sr 4d": 1, "Th 5f": 1, "Th 6d": 1, "the rest": 3}, "shares_within_0.3_eV_of_the_conduction_band_bottom_percent": {"Th 5f": 89, "Th 6d": 3, "Br 4p": 3, "Sr 4d": 2, "the rest": 3}, "shares_of_the_highest_filled_state_percent": {"Br 4p": 56, "Ag 4d": 39, "Th 6d": 1, "the rest": 4}, "shares_of_the_lowest_empty_state_percent": {"Th 5f": 91, "Br 4p": 1, "the rest": 7}}, "structure": {"cell": {"a": 6.795, "b": 6.917, "c": 8.989, "alpha": 71.12, "beta": 89.84, "gamma": 78.94}, "sites": [["Ag", "2i", 0.5185, 0.2977, 0.187], ["Sr", "1a", 0, 0, 0], ["Th", "1b", 0, 0, 0.5], ["Br", "2i", 0.0889, 0.2737, 0.199], ["Br", "2i", 0.1258, 0.2369, 0.6738], ["Br", "2i", 0.3888, 0.7558, 0.5205], ["Br", "2i", 0.4158, 0.7409, 0.0867]], "relaxed_in": "r²SCAN+rVV10", "starting_structure": "a calculated one from the Alexandria database"}, "ground_state": {"method": "r²SCAN+rVV10", "program": "our DFT code", "energy_above_hull_meV_per_atom": 71, "magnetic_order": "none"}, "notes_on_the_results": {"notes": ["Part of Th 6d lies far down, among the s bands, which pull its lower mark down to −14.6 eV, and can pull its centre too, which comes out at −4.29 eV, so neither is given as a value."]}, "run_times": {"this_property": ["Our DFT code, r²SCAN+rVV10 single point with density of states, 2 runs (12 atoms, 48 k-points, 567-point k-mesh for the density of states): 75 to 76 s each on 16 vCPUs (Intel Xeon).", "Of these, the runs added for the analysis of the shells (methods run: r²SCAN+rVV10) used 20 vCPU-minutes.", "Of these, the runs added for the analysis of the band edges (methods run: r²SCAN+rVV10) used 20 vCPU-minutes.", "A calculation may also rest on runs that weren't added for it."]}}